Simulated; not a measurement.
{"formula": "ZrTi2NiPd3As4", "space_group": "Pm", "property": "Bader charges", "method": {"name": "r²SCAN, with Bader's analysis of the density", "program": "our DFT code", "known_error": "In our tests on over 100 crystals, our DFT code's and VASP's mean charges of an element differed by 0.01 e in the median, and by about 0.3 e at most, in perchlorates, where our DFT code's match a calculation with all the electrons."}, "notes": ["Sites are numbered by element in the order of the structure's list, and are given only where an element's atoms differ by 0.05 e or more.", "A Bader charge is not an oxidation state: in a salt it's usually smaller, and in an alloy it also counts how the atoms share the space.", "Our own script averages the atoms' charges, and gives any maximum of the density on a bond between two like atoms of a non-metal or metalloid to those atoms.", "Electrons between the atoms, as in an electride, count as an atom's unless the density has a maximum there."], "structure": {"cell": {"a": 6.421, "b": 3.784, "c": 7.561, "beta": 92.36}, "sites": [["Zr", "1a", 0, 0, 0], ["Ti", "1a", 0.4991, 0, 0.1267], ["Ti", "1b", 0.9219, 0.5, 0.6276], ["Ni", "1b", 0.3101, 0.5, 0.8745], ["Pd", "1a", 0.1025, 0, 0.3823], ["Pd", "1a", 0.5985, 0, 0.7408], ["Pd", "1b", 0.8221, 0.5, 0.2552], ["As", "1a", 0.206, 0, 0.6983], ["As", "1a", 0.6837, 0, 0.4316], ["As", "1b", 0.2407, 0.5, 0.1872], ["As", "1b", 0.6936, 0.5, 0.9371]], "relaxed_in": "r²SCAN", "starting_structure": "a calculated one from the Open Quantum Materials Database"}, "values": {"mean_charges_e": {"Zr": 1.62, "Ti": 1.47, "Ni": -0.14, "Pd": -0.42, "As": -0.79}, "charges_of_unlike_sites_e": {"Ti1": 1.44, "Ti2": 1.49, "Pd1": -0.34, "Pd2": -0.4, "Pd3": -0.51, "As1": -0.81, "As2": -0.47, "As3": -0.92, "As4": -0.97}, "mean_basin_volumes_Å3": {"Zr": 13.5, "Ti": 10.7, "Ni": 13.2, "Pd": 18.0, "As": 20.3}}, "ground_state": {"method": "r²SCAN", "program": "our DFT code", "energy_above_hull_meV_per_atom": 31, "magnetic_order": "none"}, "run_times": {"this_property": ["Our DFT code, r²SCAN single point with Bader charges (11 atoms, 480 k-points): 33 s on 16 vCPUs (AMD EPYC)."]}}